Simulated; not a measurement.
{"formula": "Ti4Mn3Ga", "space_group": "Pmmm", "property": "magnetic moments under pressure", "method": {"name": "r²SCAN, from cells of slightly less and more volume with the shape and atoms relaxed, at 0 K", "program": "dft", "known_error": "In our tests of r²SCAN on three strongly magnetic metals, the net moment's fall with pressure was within 12% of the measured one in two of them, but three times too small in YFe₂, and in 29 crystals whose d ln m/d ln V was 1 or more, another meta-GGA found no magnetic order in half, and typically differed by a factor of two in the rest."}, "notes": ["The remaining notes are on the crystal's structure and ground state.", "r²SCAN can give a metal moments that are too large, or that the real one lacks, and can choose the wrong order."], "caution": "Some of these results are doubtful; see the notes after them.", "structure": {"cell": {"a": 3.09, "b": 4.403, "c": 8.497}, "sites": [["Ti", "1a", 0, 0, 0], ["Ti", "1c", 0, 0, 0.5], ["Ti", "2r", 0, 0.5, 0.2354], ["Mn", "1f", 0.5, 0.5, 0], ["Mn", "2s", 0.5, 0, 0.2496], ["Ga", "1h", 0.5, 0.5, 0.5]], "relaxed_in": "r²SCAN", "starting_structure": "a calculated one from the Alexandria database"}, "values": {"log_moment_slope_with_log_volume": null, "hydrostatic_bulk_modulus_GPa": null}, "ground_state": {"method": "r²SCAN", "program": "dft", "energy_above_hull_meV_per_atom": 27, "magnetic_order": "ferrimagnetic", "kind_of_order_is_decided_in_this_method": false}, "notes_on_the_results": {"notes": ["Under pressure the stress doesn't follow the strain smoothly, as happens near a transition, so the numbers that follow may be far off, and don't count as results. With 2% less and more volume (steps of 0.02 in ln V), and the shape and atoms relaxed, in the same magnetic order, the pressure changes by +0.08 and −1.19 GPa, which is a bulk modulus of 31.9 GPa. Each 1% of volume changes a by 0.53%, b by 0.20% and c by 0.28%. The integral of the spin density's size, which is 1.41 μB per atom, changes by −16.09% when squeezed and by +9.36% when stretched. Those make no single slope, as where the spin state changes. The squeezed side alone gives a d ln m/d ln V of 8.05 and the stretched side 4.68, and neither counts as a result.", "Its elastic constants didn't settle whether the structure is mechanically stable, and these results are for it with its symmetry kept.", "The remaining notes are on the crystal's structure and ground state.", "The crystal lies 27 meV per atom above another structure of this formula, one built by analogy with a form of Ti₄Mn₃Fe, in space group P4/mmm.", "The magnetic order is undecided, since the lowest states are too close to rank with confidence."]}, "run_times": {"this_property": ["r²SCAN relaxation in a fixed cell, 8 runs (8 atoms, 704 k-points, spin-polarised, 3 steps): 14 to 58 s each on 16 vCPUs, summing to 5.3 min."]}}